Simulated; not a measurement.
{"formula": "La2RhAuGa", "space_group": "P2_1/m", "property": "Mössbauer parameters", "of": {"nucleus": "197Au"}, "method": {"name": "r²SCAN", "program": "dft", "known_error": "Those of linear gold(I) were 11 to 38% too small, and those of square-planar gold(III) up to 1.9 mm/s off, most of all where the measured one is near zero."}, "notes": ["Spin–orbit coupling is left out, which can move the gradients at and beside Au. In our tests it moved some heavy elements' by next to nothing, and Bi's in Bi₂Se₃ by over half.", "The line was fitted to shifts from −1.47 to +2.45 mm/s, so one outside that range may be further off."], "values": {"sites": {"Au": {"isomer_shift_mm_per_s": null, "quadrupole_splitting_mm_per_s": 1.83, "Vzz_1e21_V_per_m2": 17.1, "asymmetry": 0.19, "Vzz_axis": "at 87° to its shortest bond (to Ga)"}}}, "structure": {"cell": {"a": 7.542, "b": 4.351, "c": 7.764, "beta": 109.08}, "sites": [["La", "2e", 0.1336, 0.25, 0.3595], ["La", "2e", 0.2805, 0.25, 0.9517], ["Rh", "2e", 0.8725, 0.25, 0.8958], ["Au", "2e", 0.6697, 0.25, 0.338], ["Ga", "2e", 0.5483, 0.25, 0.669]], "relaxed_in": "r²SCAN", "starting_structure": "a calculated one from the Alexandria database"}, "ground_state": {"method": "r²SCAN", "program": "dft", "energy_above_hull_meV_per_atom": 80, "magnetic_order": "none"}, "notes_on_the_results": {"notes": ["The parameters are for atoms at rest. Velocities are for the γ ray of 77.3 keV. The splitting has the sign of eQVzz, for the ground level's tabulated quadrupole moment Q of +547 mb (Stone, IAEA, INDC(NDS)-0833, 2021).", "At Au the isomer shift comes out as +5.97 mm/s.", "By Löwdin's projections in the DFT code, Au's d orbitals hold 9.56 electrons, and dxy + dx²−y² − (dxz + dyz)/2 − dz² is −0.02, with z along the axis of Vzz. These counts move charge from anions to cations, so they compare only between sites with like neighbours, and to about 0.03 electron. A positive imbalance makes Vzz more positive, but uneven p orbitals, which aren't counted, often outweigh it.", "The isomer shift is against a source in Pt, from the density at the nucleus by a straight line that is fitted to the measured shifts of 12 sites. It misses those by nearly a fifth of their range, so the shift isn't given as a value."]}, "run_times": {"this_property": ["r²SCAN single point with electric field gradients (10 atoms, 1,760 k-points): 1.8 min on 16 vCPUs (Intel Xeon).", "r²SCAN single point with electric field gradients on a coarser k-mesh as a check (10 atoms, 784 k-points): 3.6 min on 4 vCPUs (Intel Xeon).", "r²SCAN single point (10 atoms, 384 k-points): 13 s on 16 vCPUs (AMD EPYC).", "Together these used 46 vCPU-minutes."]}}